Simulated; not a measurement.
{"formula": "Sr2NiWO6", "space_group": "I4/m", "property": "dielectric response", "method": {"name": "r²SCAN+U (U = 2.4 eV on Ni and 3 eV on W) finite displacements for the vibrations and the Born charges, by forces and Berry phases, and HSE06 perturbation theory for the electronic permittivity, at 0 K, in its magnetic order and averaged over that order's domains", "program": "dft", "known_error": "In our tests of this method on magnetic insulators in which HSE06 gave a value, most of them with a U, the electronic permittivity was typically 5% from the measured one (12 crystals, whose mean errors reached 10%), and the static one typically 7% (15, many measured at room temperature, whose mean errors reached 21%)."}, "notes": ["The indices and the reflectance, at normal incidence, hold well below the gap and above the vibrations, and the polarisability is by Clausius and Mossotti's relation. A single permittivity is a mean over directions, and the single index and the reflectance follow from the mean electronic permittivity. The principal indices are listed lowest first, and the birefringence is their spread.", "Tensors have x along a and y in the plane of a and b, and a Born tensor is that of the atom at its site's listed position, with a row for each direction of the field. An element's sites are numbered in the structure's order.", "The listed frequencies are harmonic, at Γ and transverse, with each degenerate set given once. Stability away from Γ wasn't calculated.", "The values leave out spin–orbit coupling.", "The remaining notes are on the crystal's structure and ground state.", "In our tests on oxides of divalent Mn or Ni, the gap in r²SCAN with a U was mostly too narrow, by up to 1.8 eV.", "r²SCAN+U can choose the wrong magnetic order, or give one to a crystal that really has none."], "caution": "Some of these results are doubtful; see the notes after them.", "structure": {"cell": {"a": 5.555, "c": 7.968}, "sites": [["Sr", "4d", 0, 0.5, 0.25], ["Ni", "2a", 0, 0, 0], ["W", "2b", 0, 0, 0.5], ["O", "4e", 0, 0, 0.2591], ["O", "8h", 0.222, 0.2962, 0]], "relaxed_in": "r²SCAN+U (U = 2.4 eV on Ni and 3 eV on W)", "starting_structure": "a measured one from the Crystallography Open Database"}, "values": {"static_permittivity": 19.2, "electronic_permittivity": 4.35, "ionic_permittivity": 14.8, "refractive_index": 2.09, "principal_refractive_indices": [2.084, 2.084, 2.088], "birefringence": 0.004, "reflectance_below_the_gap": 0.124, "electronic_polarisability_Å3_per_formula_unit": 15.5, "static_permittivity_tensor": [[20.1, 0, 0], [0, 20.1, 0], [0, 0, 17.3]], "electronic_permittivity_tensor": [[4.34, 0, 0], [0, 4.34, 0], [0, 0, 4.36]], "born_charges_e": [{"site": "Sr", "mean": 2.57, "tensor": [[2.52, -0.06, 0], [0.06, 2.52, 0], [0, 0, 2.66]]}, {"site": "Ni", "mean": 2.55, "tensor": [[2.55, 0.12, 0], [-0.12, 2.55, 0], [0, 0, 2.54]]}, {"site": "W", "mean": 7.35, "tensor": [[7.37, -0.08, 0], [0.08, 7.37, 0], [0, 0, 7.3]]}, {"site": "O1", "mean": -2.49, "tensor": [[-1.68, -0.03, 0], [0.03, -1.68, 0], [0, 0, -4.11]]}, {"site": "O2", "mean": -2.51, "tensor": [[-3.26, -1.14, 0], [-1.22, -2.54, 0], [0, 0, -1.73]]}], "infrared_active_frequencies_cm-1": [131, 153, 249, 250, 265, 313, 317, 620, 622], "permittivity_that_each_adds": [4.46, 1.22, 1.36, 0.43, 0.01, 3.67, 2.19, 1.0, 0.47], "other_optical_frequencies_cm-1": [27, 139, 145, 170, 286, 445, 446, 620, 622, 853], "highest_polar_longitudinal_frequency_cm-1": 768}, "measured": ["The measured highest Raman-active phonon that isn't an LO mode is 850 cm⁻¹, at room temperature, by Raman spectroscopy, on a nanocrystalline powder (Bijelić et al., Molecules, 2020).", "A measured frequency includes anharmonicity, which a harmonic one leaves out, and a mode that the measurement doesn't see can lie higher.", "Measured: highest zone-centre phonon 850 cm⁻¹ (powder, Raman).", "Measured on Sr(Ni0.5W0.5)O3 (alloy, I4/m): static permittivity 18 (ceramic, at microwave frequency).", "Measured on Sr(Ni0.5W0.5)O3 (alloy, I4/m): static permittivity 18.3 (ceramic, at 8.4 GHz).", "Measured on Sr(Ni0.5W0.5)O3 (alloy, I4/m): static permittivity 18 (ceramic, microwave frequency)."], "ground_state": {"method": "r²SCAN+U", "program": "dft", "energy_above_hull_meV_per_atom": 0, "magnetic_order": "antiferromagnetic"}, "notes_on_the_results": {"notes": ["Perturbation theory here doesn't take r²SCAN with spin, so the electronic permittivity is HSE06's, on the same structure. The field's k-mesh was a little too coarse. So HSE06's response is corrected by half of the change that PBEsol+U shows from that mesh to a converged one, since HSE06's electronic permittivity changed by about that share in our tests. Uncorrected, the mean electronic permittivity is 4.29.", "Of the 14.8 that the ions add to the mean permittivity, 4.46 comes from the vibration at 131 cm⁻¹ (kinetic energy 65% Sr, 17% W and 13% O), 3.67 from that at 313 cm⁻¹ (66% O and 31% W) and 2.19 from that at 317 cm⁻¹ (71% O and 29% W). The polar vibrations' mean frequency, weighted by what each adds and taken over inverse squares, is 192 cm⁻¹.", "The lowest optical vibration's kinetic energy is 94% O, and the highest one's 100% O.", "The lowest vibration at Γ, at 27 cm⁻¹, is too near zero to tell whether the crystal would distort.", "The structure's symmetry forbids piezoelectricity.", "For comparison, the crystal was relaxed again and calculated wholly in PBEsol, with a U of 6.2 eV on Ni and 6.2 eV on W. Its volume there is 0.9% smaller. That gives a mean electronic permittivity of 4.83 and a static one of 20.6, with the lowest vibration at 15i cm⁻¹. That relaxation, and any run in PBEsol with phonons or Berry phases, count in this record's times, but not in its values."]}, "run_times": {"this_property": ["r²SCAN+U finite-difference Γ-point phonons with their ground state (20 atoms, 32 k-points, spin-polarised): 27 min on 16 vCPUs (AMD EPYC).", "r²SCAN+U single point with Berry-phase polarisation, 31 runs (20 atoms, 48 k-points, spin-polarised): 36 to 84 s each on 16 vCPUs (AMD EPYC), summing to 36 min.", "HSE06 single point (20 atoms, 12 k-points, spin-polarised): 69 s on 16 vCPUs (AMD EPYC).", "HSE06 DFPT permittivity and Born charges with their ground state (20 atoms, 12 k-points, spin-polarised): 9.5 min on 16 vCPUs (AMD EPYC).", "PBEsol+U single point (20 atoms, 32 k-points, spin-polarised): 19 s on 4 vCPUs (AMD EPYC).", "PBEsol+U single point, 2 runs (20 atoms, 168 k-points, spin-polarised): 37 to 68 s each on 16 vCPUs (AMD EPYC).", "PBEsol+U single point with band energies, 5 runs (20 atoms, 168 k-points, spin-polarised): from 23 s (bands at 21 k-points) to 55 s (bands at 134 k-points) on 16 vCPUs (AMD EPYC), summing to 3.1 min.", "PBEsol+U DFPT permittivity and Born charges with their ground state, 2 runs (20 atoms, spin-polarised): 45 s (12 k-points) and 3.1 min (32 k-points, 144-point k-mesh for the field's response in a reduced basis) on 16 vCPUs (AMD EPYC).", "PBEsol+U relaxation (20 atoms, 32 k-points, spin-polarised, 8 steps): 37 s on 16 vCPUs (AMD EPYC).", "PBEsol+U DFPT Γ-point phonons, permittivity and Born charges with their ground state (20 atoms, 32 k-points, 144-point k-mesh for the field's response in a reduced basis, spin-polarised): 14 min on 16 vCPUs (AMD EPYC).", "Together these used 26 vCPU-hours."]}}